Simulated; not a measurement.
{"formula": "Rb2Zn3S4", "space_group": "Ibam", "property": "surface energy and band edges", "of": {"face": "(0 1 0)", "termination": "Zn, with 2 S at 1.02 Å beneath it as cut"}, "method": {"name": "r²SCAN on a slab, with HSE06 for the band edges that are marked so", "program": "dft", "known_error": "In our tests on ten faces, ionisation energies were on average 0.4 eV off in HSE06 and 0.8 in r²SCAN, and up to 1.1 and 1.7 too low (MgO), and seven faces' affinities 0.3 and 0.4 eV off on average, and up to 0.9 and 1.2; the surface energy is untested."}, "notes": ["The band edges are the crystal's own, and leave out the face's states in the gap.", "The cut breaks 10.3 Rb–S (3.42 Å) and 10.3 Zn–S (2.43 Å) bonds per nm², for the two new faces together.", "The slab is bare and stoichiometric. A learned potential (PET-OMat) chose its cut and starting positions, from which r²SCAN relaxed it, with its middle held. A reconstruction may have been missed.", "The remaining notes are on the crystal's structure and ground state.", "The gap in r²SCAN is typically 20 to 30% too narrow, by our tests."], "caution": "Some of these results are doubtful; see the notes after them.", "structure": {"cell": {"a": 5.747, "b": 11.108, "c": 13.54}, "sites": [["Rb", "8j", 0.2337, 0.379, 0], ["Zn", "4a", 0, 0, 0.25], ["Zn", "8g", 0, 0.2754, 0.25], ["S", "16k", 0.2218, 0.1326, 0.1517]], "relaxed_in": "r²SCAN", "starting_structure": "a calculated one from the Materials Project", "slab": {"atoms": 54, "thickness_A": 16.7, "surface_cell": {"a": 5.75, "b": 13.54, "gamma": 90.0}}}, "values": {"surface_energy_J_per_m2": 0.42, "ionisation_energy_eV": 5.42, "electron_affinity_eV": 2.13, "ionisation_energy_hse06_eV": 5.88, "electron_affinity_hse06_eV": 2.05, "gap_at_face_eV": 2.97, "filled_surface_states_above_valence_top_eV": 0.32, "tensile_surface_stress_averaged_over_directions_N_per_m": -0.2, "outer_atoms_move_out_from_slab_middle_A": {"Zn": -1.83}}, "ground_state": {"method": "r²SCAN", "program": "dft", "energy_above_hull_meV_per_atom": 0, "magnetic_order": "none"}, "notes_on_the_results": {"notes": ["Relaxing moves Zn atoms by up to 1.8 Å, so the values are of a face that has rearranged, and may no longer end as it was cut."]}, "run_times": {"this_property": ["The learned potential PET-OMat, first guess at the structure, which DFT may not use (18 atoms): 11 s on 4 vCPUs (AMD EPYC).", "The learned potential PET-OMat, screening and relaxations of candidate slabs, 3 runs (at most 128 atoms): from 63 s (1 face) to 7.2 min (16 faces) on 16 vCPUs (AMD EPYC), summing to 10 min.", "r²SCAN relaxation in a fixed cell, 6 runs (6 k-points, cell with vacuum): from 18 s (36 atoms, 4 steps) to 36 s (54 atoms, 9 steps) on 16 vCPUs (AMD EPYC), summing to 2.4 min.", "r²SCAN single point, 6 runs (cell with vacuum): from 10 s (36 atoms, 6 k-points) to 29 s (54 atoms, 12 k-points) on 16 vCPUs (AMD EPYC), summing to 2.1 min.", "r²SCAN single point, 6 runs: from 13 s (18 atoms, 32 k-points) to 44 s (36 atoms, 8 k-points, cell with vacuum) on 4 vCPUs (AMD EPYC), summing to 2.4 min.", "r²SCAN single point with band energies, 3 runs (54 atoms, cell with vacuum): from 47 s (8 k-points, bands at 18 k-points) to 62 s (12 k-points, bands at 22 k-points) on 16 vCPUs, summing to 2.9 min.", "r²SCAN single point with band energies (18 atoms, 24 k-points, bands at 1 k-point): 11 s on 4 vCPUs (AMD EPYC).", "HSE06 single point with band energies (18 atoms, 24 k-points, bands at 1 k-point): 21 s on 16 vCPUs (AMD EPYC).", "HSE06 single point, 3 runs (36 atoms, cell with vacuum): from 40 s (3 k-points) to 69 s (6 k-points) on 16 vCPUs (AMD EPYC), summing to 2.9 min.", "Together these used 5.7 vCPU-hours.", "These runs were for 3 cuts of its faces together."]}}